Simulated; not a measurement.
{"material": "amorphous SiO₂/largely crystalline HfO₂ with an oxide layer of 75% Mg and 25% Ge", "family": "dipole layers between amorphous silica and largely crystalline hafnia", "design": {"dopant": "Ge", "codopant": "Mg", "share": 75}, "added_cations_1e14_per_cm2": {"Ge": 1.81, "Mg": 5.44}, "method": "Learned potentials made this structure. NEP89 quenched the two films, and PET-MAD relaxed them, and then, with every mass set to 25 u, melted the middle of the stack at 5000 K, held it at 3200 K for 4.5 ps, cooled it to 1400 K in 9 ps and then to 100 K, and relaxed it. r²SCAN at 500 eV (PAW, Γ point, dipole correction) then relaxed it for up to 12 steps, towards 0.12 eV/Å. Atoms tagged 0 stayed where the potentials put them, and those tagged 2 moved as one body. The undoped stacks' and crystalline oxides' values were calculated beforehand in the DFT code, with the same PAW files. A threshold shift is the vacuum step of a blank, which is the same stack with a layer of HfO₂, less this stack's.", "check_against_measurements": "This method missed its check: for six elements, differences between mean shifts were 0.32 V off, where 0.25 was allowed and predicting no change gives 0.44. That supports a large change's direction, and not its size. The other quantities are unchecked. No measured shift was compared for Ge.", "limits": "There is no silicon channel, gate metal or fixed charge, and the layer was put at the interface by hand. The potentials have no explicit long-range electrostatics. PET-MAD's energies favour large dipoles more than r²SCAN's do, so it probably exaggerates differences between layers. The slab's free faces can set its gap. The melt's height is fixed by an assumed volume for each oxide, which the added thickness mostly repeats.", "note": "This is one small glass. Its step scatters from glass to glass by 0.6 to 1.2 V, depending on the layer, so only the mean of many is a prediction. A state's shares are as the DFT code divides it among the atoms, and another division would give other shares.", "zero_of_the_shifts": "The blank only adds HfO₂ to HfO₂, which should shift nothing, yet its vacuum step lies 0.26 ± 0.05 V from that of the stack with no layer, for an unknown cause. So the zero of these shifts is unsure by about that much, and those from the blank were mostly more negative than the measured ones.", "threshold_shift_of_all_cells_V": {"mean": -0.305, "standard_error": 0.086, "cells": 127, "mean_from_the_stack_with_no_layer": -0.042}, "r2SCAN": {"vacuum_step_hafnia_less_silica_eV": -1.885, "slab_gap_eV": 3.609, "highest_filled_state_shares": {"O": 0.95, "Si": 0.03, "Hf": 0.0, "Ge": 0.0, "Mg": 0.02}, "lowest_empty_state_shares": {"O": 0.41, "Si": 0.0, "Hf": 0.56, "Ge": 0.03, "Mg": 0.0}, "threshold_shift_V": 0.024, "largest_force_left_eV_per_angstrom": 0.205, "dopants": {"Ge": {"effective_coordination_number": 4.65, "oxygen_bond_angstrom": 1.827, "share_of_its_oxygens_on_Si": 0.1, "share_of_its_oxygens_on_Hf": 1.0}, "Mg": {"effective_coordination_number": 3.91, "oxygen_bond_angstrom": 2.023, "share_of_its_oxygens_on_Si": 0.54, "share_of_its_oxygens_on_Hf": 0.67}}, "Si_O_Si_bridges": 41, "oxygens_on_one_Si": 14, "O_O_bonds": 0}, "structure_from_the_learned_potentials": {"cell_angstrom": [10.5, 10.5, 28.0], "elements": "O O O O Si O Si O O O O O Si O O Si Si Si O Si Si O O O Si O Si O O Si O O O Si O O O O O Si Si O O Si O O O O O Si Si O O O O O O Si Si O Si O O O Si Si O O Si O O Si O Hf Hf O O O O O O O O O O O O Hf O O Hf Hf O O O Hf Hf O O Hf O Hf Hf O Hf Hf Hf Hf O O Hf O Hf O O O O O O O O O O Hf O O O O Hf Hf Hf Hf O O O O Hf O Hf O O Hf O O Ge Ge O O Mg Mg O Mg O Mg O Mg O Mg O O O O", "tags": "010011110010000101000110111100010010000011101100100010111111000110101101212112222211122112221222111211121121112222121111211121222112122222212111111111111111111111", "positions_angstrom": [[7.958, 3.794, 7.561], [6.195, 8.729, 9.993], [5.118, 6.359, 5.261], [9.864, 5.05, 6.01], [2.835, 9.754, 9.483], [0.646, 2.915, 9.64], [4.85, 5.535, 12.263], [8.095, 10.479, 12.205], [9.252, 0.925, 7.712], [0.346, 1.408, 5.579], [6.13, 4.499, 12.19], [6.62, 9.999, 7.575], [1.799, 3.466, 8.523], [5.679, 4.941, 7.35], [5.818, 0.955, 5.402], [7.771, 7.653, 14.005], [1.825, 1.175, 6.257], [7.158, 0.973, 11.255], [1.164, 7.209, 6.468], [4.845, 2.131, 5.953], [5.746, 4.946, 5.717], [6.285, 3.549, 9.674], [8.562, 4.588, 10.79], [1.703, 10.051, 6.262], [0.935, 1.42, 10.37], [7.674, 2.439, 11.746], [6.658, 7.506, 10.965], [5.316, 6.581, 11.071], [5.318, 7.782, 7.591], [0.31, 5.913, 7.042], [3.46, 8.271, 5.916], [3.449, 4.729, 12.141], [8.858, 8.914, 8.741], [5.643, 9.071, 8.524], [2.074, 1.154, 14.618], [2.117, 8.838, 8.341], [7.311, 4.863, 5.252], [4.976, 3.59, 5.201], [1.847, 2.175, 7.545], [2.095, 8.552, 6.743], [9.275, 7.467, 9.341], [0.227, 9.439, 12.525], [7.791, 0.668, 9.778], [9.296, 1.217, 6.083], [7.013, 7.86, 12.517], [3.194, 3.537, 9.264], [4.357, 10.012, 8.842], [9.771, 6.56, 8.067], [7.959, 6.964, 10.139], [6.4, 3.652, 8.034], [5.002, 7.804, 5.991], [8.697, 2.614, 5.507], [0.0, 7.646, 10.414], [8.28, 0.032, 5.533], [10.403, 0.261, 9.906], [0.744, 1.854, 11.898], [3.322, 9.352, 14.204], [9.033, 0.021, 9.02], [9.302, 10.142, 13.226], [8.556, 6.3, 14.125], [6.719, 10.214, 5.938], [3.318, 1.574, 5.679], [5.481, 2.404, 7.463], [2.414, 0.816, 9.891], [0.986, 8.313, 11.498], [8.514, 4.124, 6.065], [2.335, 8.966, 10.828], [6.064, 8.851, 5.313], [7.207, 3.864, 11.119], [5.575, 1.048, 11.105], [1.253, 4.799, 7.774], [3.252, 0.166, 15.184], [6.327, 2.36, 20.976], [9.07, 9.13, 18.667], [7.792, 2.358, 22.368], [0.112, 8.969, 17.119], [9.636, 3.349, 14.619], [1.074, 5.86, 20.979], [1.075, 9.365, 20.975], [1.077, 2.363, 20.985], [9.05, 9.373, 20.778], [3.838, 7.614, 22.734], [5.182, 2.662, 17.177], [2.09, 2.206, 17.429], [2.654, 4.44, 18.286], [6.644, 4.106, 22.798], [3.802, 9.374, 20.779], [1.055, 0.509, 17.517], [7.764, 5.932, 17.007], [3.837, 4.112, 22.745], [5.214, 7.608, 21.269], [7.797, 5.857, 22.367], [9.823, 0.906, 14.131], [1.4, 7.613, 22.787], [9.053, 2.361, 20.786], [5.208, 0.61, 21.268], [6.414, 4.246, 17.555], [0.859, 4.362, 12.685], [2.473, 7.472, 18.024], [10.458, 0.613, 21.27], [4.755, 0.621, 18.867], [6.488, 7.682, 17.349], [3.668, 9.387, 18.53], [6.65, 7.608, 22.794], [3.8, 5.95, 18.679], [6.12, 0.582, 16.925], [7.797, 9.362, 22.364], [3.727, 2.547, 18.558], [10.0, 0.543, 19.062], [9.97, 1.801, 16.856], [2.547, 5.86, 22.364], [6.324, 9.36, 20.979], [2.545, 2.362, 22.373], [9.084, 4.112, 22.741], [5.003, 4.189, 19.189], [1.393, 0.61, 22.797], [10.269, 4.085, 19.033], [1.833, 4.094, 15.005], [1.641, 7.155, 15.307], [7.307, 1.453, 18.346], [9.084, 0.61, 22.743], [10.271, 7.509, 19.166], [2.602, 10.02, 16.599], [9.071, 5.819, 18.671], [6.641, 0.61, 22.793], [1.523, 7.268, 12.615], [3.835, 0.613, 22.741], [1.396, 4.114, 22.799], [10.462, 7.613, 21.266], [8.9, 2.456, 18.638], [2.219, 5.51, 13.576], [10.461, 4.11, 21.273], [5.198, 5.922, 17.215], [9.051, 5.863, 20.782], [9.089, 7.614, 22.735], [3.804, 5.858, 20.782], [2.546, 9.365, 22.363], [3.802, 2.365, 20.787], [5.209, 4.107, 21.273], [7.385, 1.063, 15.425], [6.326, 5.856, 20.982], [0.874, 2.602, 13.847], [7.716, 4.211, 19.046], [7.765, 7.525, 18.94], [1.02, 7.384, 16.95], [8.786, 2.043, 15.496], [4.676, 0.777, 15.471], [4.943, 7.723, 19.131], [1.509, 8.645, 14.09], [8.907, 5.086, 15.511], [8.058, 3.433, 16.558], [4.475, 2.247, 9.993], [4.383, 6.366, 13.629], [10.258, 3.924, 11.184], [2.146, 0.097, 19.054], [1.246, 4.022, 17.042], [0.032, 5.864, 17.027], [4.768, 8.082, 14.48], [8.813, 8.925, 14.163], [5.067, 9.156, 17.009], [6.587, 7.843, 15.147], [7.593, 9.477, 17.361]]}, "structure_after_r2SCAN": {"cell_angstrom": [10.5, 10.5, 28.0], "elements": "O O O O Si O Si O O O O O Si O O Si Si Si O Si Si O O O Si O Si O O Si O O O Si O O O O O Si Si O O Si O O O O O Si Si O O O O O O Si Si O Si O O O Si Si O O Si O O Si O Hf Hf O O O O O O O O O O O O Hf O O Hf Hf O O O Hf Hf O O Hf O Hf Hf O Hf Hf Hf Hf O O Hf O Hf O O O O O O O O O O Hf O O O O Hf Hf Hf Hf O O O O Hf O Hf O O Hf O O Ge Ge O O Mg Mg O Mg O Mg O Mg O Mg O O O O", "tags": "010011110010000101000110111100010010000011101100100010111111000110101101212112222211122112221222111211121121112222121111211121222112122222212111111111111111111111", "positions_angstrom": [[7.958, 3.794, 7.561], [6.155, 8.701, 9.998], [5.118, 6.359, 5.261], [9.864, 5.05, 6.01], [2.865, 9.73, 9.461], [0.612, 2.853, 9.566], [5.115, 5.354, 12.174], [8.238, 10.488, 12.143], [9.252, 0.925, 7.712], [0.346, 1.408, 5.579], [6.508, 4.496, 12.191], [6.62, 9.999, 7.575], [1.799, 3.466, 8.523], [5.679, 4.941, 7.35], [5.818, 0.955, 5.402], [8.0, 7.42, 13.7], [1.825, 1.175, 6.257], [7.271, 1.046, 11.264], [1.164, 7.209, 6.468], [4.845, 2.131, 5.953], [5.746, 4.946, 5.717], [6.377, 3.645, 9.691], [8.795, 4.668, 10.631], [1.703, 10.051, 6.262], [0.905, 1.352, 10.241], [8.053, 2.47, 11.549], [6.673, 7.408, 10.811], [5.403, 6.401, 10.943], [5.318, 7.782, 7.591], [0.31, 5.913, 7.042], [3.46, 8.271, 5.916], [3.88, 4.324, 12.007], [8.858, 8.914, 8.741], [5.643, 9.071, 8.524], [2.429, 0.962, 14.196], [2.117, 8.838, 8.341], [7.311, 4.863, 5.252], [4.976, 3.59, 5.201], [1.847, 2.175, 7.545], [2.095, 8.552, 6.743], [9.281, 7.456, 9.298], [0.371, 9.254, 12.406], [7.689, 0.609, 9.744], [9.296, 1.217, 6.083], [7.138, 7.738, 12.324], [3.149, 3.577, 9.328], [4.357, 10.012, 8.842], [9.771, 6.56, 8.067], [7.92, 6.89, 9.94], [6.4, 3.652, 8.034], [5.002, 7.804, 5.991], [8.697, 2.614, 5.507], [0.014, 7.578, 10.355], [8.28, 0.032, 5.533], [10.315, 0.226, 9.897], [0.771, 1.756, 11.778], [3.483, 9.038, 13.747], [8.969, 0.012, 8.997], [9.465, 9.965, 13.057], [8.888, 6.122, 13.713], [6.719, 10.214, 5.938], [3.318, 1.574, 5.679], [5.481, 2.404, 7.463], [2.347, 0.733, 9.828], [1.109, 8.143, 11.379], [8.514, 4.124, 6.065], [2.448, 8.848, 10.771], [6.064, 8.851, 5.313], [7.48, 3.902, 10.994], [5.708, 1.346, 11.331], [1.253, 4.799, 7.774], [3.523, -0.129, 14.672], [6.667, 1.973, 20.432], [9.337, 8.808, 18.118], [8.132, 1.97, 21.825], [0.367, 8.682, 16.603], [9.838, 3.132, 14.142], [1.414, 5.473, 20.436], [1.414, 8.977, 20.432], [1.416, 1.976, 20.442], [9.39, 8.986, 20.234], [4.178, 7.227, 22.191], [5.452, 2.253, 16.655], [2.409, 1.884, 16.901], [2.9, 4.035, 17.952], [6.984, 3.718, 22.254], [4.141, 8.987, 20.236], [1.35, 0.221, 17.026], [7.957, 5.561, 16.542], [4.176, 3.725, 22.202], [5.554, 7.221, 20.726], [8.136, 5.47, 21.824], [10.139, 0.626, 13.998], [1.739, 7.226, 22.244], [9.392, 1.974, 20.243], [5.548, 0.223, 20.724], [6.65, 3.857, 17.046], [1.223, 4.195, 12.46], [2.732, 7.124, 17.655], [10.798, 0.226, 20.727], [5.101, 0.2, 18.312], [6.722, 7.271, 16.932], [3.935, 9.018, 18.009], [6.989, 7.221, 22.25], [4.051, 5.558, 18.166], [6.398, 0.203, 16.421], [8.136, 8.974, 21.821], [4.01, 2.131, 18.054], [10.304, 0.176, 18.53], [10.338, 1.622, 16.413], [2.886, 5.473, 21.821], [6.663, 8.972, 20.436], [2.885, 1.974, 21.83], [9.424, 3.725, 22.198], [5.298, 3.786, 18.658], [1.732, 0.223, 22.253], [10.572, 3.719, 18.517], [2.084, 3.909, 14.817], [1.902, 6.819, 15.062], [7.611, 1.066, 17.836], [9.423, 0.222, 22.199], [10.636, 7.14, 18.536], [2.855, 9.71, 16.097], [9.284, 5.425, 18.159], [6.981, 0.223, 22.25], [1.657, 7.039, 12.431], [4.174, 0.226, 22.198], [1.736, 3.727, 22.256], [10.801, 7.226, 20.722], [9.162, 2.111, 18.142], [2.471, 5.356, 13.442], [10.8, 3.722, 20.73], [5.411, 5.508, 16.692], [9.391, 5.476, 20.238], [9.428, 7.227, 22.192], [4.144, 5.471, 20.238], [2.885, 8.978, 21.82], [4.141, 1.978, 20.244], [5.548, 3.719, 20.729], [7.667, 0.815, 15.001], [6.665, 5.469, 20.439], [1.187, 2.451, 13.62], [7.972, 3.836, 18.566], [8.113, 7.164, 18.46], [1.185, 7.03, 16.702], [9.082, 1.788, 15.07], [5.01, 0.33, 14.926], [5.265, 7.33, 18.603], [1.654, 8.384, 13.95], [9.189, 4.838, 15.049], [8.374, 3.121, 16.152], [4.471, 2.819, 10.612], [4.524, 6.163, 13.482], [10.33, 3.764, 11.199], [2.497, -0.143, 18.554], [1.405, 3.661, 16.786], [0.199, 5.494, 16.558], [4.967, 7.908, 14.36], [8.935, 8.74, 13.961], [5.236, 8.686, 16.432], [6.822, 7.44, 14.838], [7.783, 9.102, 16.912]]}, "run_times": ["melt and quench of 2 cells with the learned potential PET-MAD, 64 runs (162 atoms): 1,965 to 5,062 s each on 4 vCPUs (AMD EPYC, Intel Xeon).", "r²SCAN relaxation, 128 runs (162 atoms): 95 to 1,274 s each on 16 vCPUs (AMD EPYC, Intel Xeon).", "HSE06 single point, 3 runs (162 atoms): 422 to 584 s each on 16 vCPUs (AMD EPYC)."]}